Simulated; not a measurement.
{"formula": "LiO2", "space_group": "Pnnm", "property": "magnetic ordering temperature, exchange couplings and magnons", "method": {"name": "r²SCAN linear response, with a classical Monte Carlo", "program": "The DFT code and UppASD 6.0.2", "known_error": "Our tests had too few crystals with such spins to give its error."}, "notes": ["The spins are turned slightly, with all the electrons free to relax, and the energy is mapped on E = −Σ J e·e over pairs of unit vectors, so a positive J favours parallel spins.", "The response is on a k-mesh of 264 points, with 132 empty bands and a smearing of 0.05 eV.", "The Curie–Weiss temperature is much rougher than an ordering temperature, and can have the wrong sign where couplings compete.", "With the same couplings, quantum spins S would have mean-field and Curie–Weiss temperatures (S + 1)/S times as large as these classical ones.", "The remaining notes are on the crystal's structure and ground state.", "r²SCAN can choose the wrong magnetic order, or give one to a crystal that really has none."], "caution": "Some of these results are doubtful; see the notes after them.", "values": {"neel_temperature_K": null}, "structure": {"cell": {"a": 4.052, "b": 4.835, "c": 2.741}, "sites": [["Li", "2a", 0, 0, 0], ["O", "4g", 0.1218, 0.4087, 0]], "relaxed_in": "r²SCAN", "starting_structure": "a calculated one from the Alexandria database"}, "ground_state": {"method": "r²SCAN", "program": "dft", "energy_above_hull_meV_per_atom": 40, "magnetic_order": "antiferromagnetic"}, "notes_on_the_results": {"notes": ["None of the figures below is given as a value, since its spins lie on molecules or small clusters, whose atoms turn together, and the model takes each atom for a spin of its own.", "In this calculation it is an insulator. That is judged on a k-mesh, between whose points so narrow a gap may close. Its spins are O 0.38 μB, with what they induce around them.", "The chief couplings in meV, each with the first atom's number of such neighbours and how their spins lie: O–O +128.3 (1 at 1.32 Å, parallel), −8.1 (2 at 2.74 Å, opposed), +1.2 (4 at 2.89 Å, half opposed), +0.43 (4 at 2.97 Å, half opposed), −20.0 (2 at 3.04 Å, opposed), −0.48 (1 at 3.19 Å, opposed), +0.44 (4 at 4.10 Å, half opposed), +0.04 (4 at 4.10 Å, half opposed).", "All of one atom's couplings add up to: O +188 meV. In such a sum each counts as positive where it favours this order. The model fades them out between 7 and 14 Å, and each sum is of the faded ones, though the chief couplings are given whole. In the model, parallel spins lie 52 meV per spin above this order, with the structure held.", "In the model this order is stable against every small turn, so no spiral, canting or other order lies lower.", "In a classical Monte Carlo (UppASD) it orders at 54 K, against 729 K in mean field. Its couplings of over a twentieth of the strongest join the spins only into chains. The Monte Carlo's figure then rests on what little holds the order together, and on the shape of the sample that was simulated, so it isn't given as a value. Whether and where the real crystal orders would also depend on quantum fluctuations and on the anisotropy, which is left out. The Curie–Weiss temperature is +323 K.", "Magnons, by UppASD's linear spin-wave theory without anisotropy: their band is 1670 meV wide, and long waves travel at 130 km/s in the fastest direction and 11 in the slowest.", "The remaining notes are on the crystal's structure and ground state.", "In r²SCAN, a gap as narrow as this crystal's is often half the real one, or less."]}, "run_times": {"this_property": ["r²SCAN single point (12 atoms, 150 k-points, spin-polarised, light settings): 8 s on 4 vCPUs (AMD EPYC).", "r²SCAN single point with exchange couplings (12 atoms, 264 k-points, spin-polarised): 9.6 min on 16 vCPUs (Intel Xeon).", "UppASD, classical Heisenberg Monte Carlo temperature scan with the model's ground state and spin waves (8 spins and 3,432 couplings per cell, supercells of some thousands of spins): 25 s on 16 vCPUs (AMD EPYC).", "Together these used 2.7 vCPU-hours."]}}